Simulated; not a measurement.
{"formula": "MgCdS2", "space_group": "P1", "property": "relaxed structure and formation energy", "method": {"name": "r²SCAN", "program": "dft", "known_error": "On compounds other than oxides and halides in our tests, it missed measured formation enthalpies by 0.06 eV per atom and volumes by 1.6% on average. Its competing phases and elements may have used any of our builds. Put on one zero, their energies agreed within 0.13 meV per atom in nine of ten, but about one magnetic run in fifty ended in another state."}, "notes": ["A learned potential took the relaxation's first steps, and DFT finished it. No distortion of lower symmetry was looked for, except any that an order of spins or orbitals brings, so the crystal may be unstable against one.", "The hull is built from a list of measured and predicted phases of these elements, in the same method. Most of those were relaxed by a learned potential and then loosely by DFT, which in a few left the potential's cell as it was.", "A label such as Mg1 counts that element's sites, in the structure's order.", "The formation energy is relative to hcp Mg, hcp Cd and orthorhombic S₈.", "The gap in r²SCAN is typically 20 to 30% too narrow, by our tests."], "structure": {"cell": {"a": 3.907, "b": 6.329, "c": 7.773, "alpha": 89.49, "beta": 76.39, "gamma": 89.11}, "sites": [["Mg", "1a", 0, 0, 0], ["Mg", "1a", 0.4588, 0.4133, 0.7128], ["Cd", "1a", 0.3243, 0.4967, 0.2467], ["Cd", "1a", 0.8779, 0.9135, 0.5434], ["S", "1a", 0.0435, 0.3019, 0.5366], ["S", "1a", 0.2883, 0.7873, 0.7396], ["S", "1a", 0.4893, 0.2387, 0.9952], ["S", "1a", 0.8219, 0.7585, 0.25]], "relaxed_in": "r²SCAN", "before_relaxation": {"source": "a calculated one from the Alexandria database", "space_group": "P1", "cell": {"a": 3.939, "b": 6.37, "c": 7.824, "alpha": 89.44, "beta": 76.42, "gamma": 89.42}, "sites": [["Mg", "1a", 0, 0, 0], ["Mg", "1a", 0.4622, 0.4125, 0.7131], ["Cd", "1a", 0.3251, 0.4953, 0.2468], ["Cd", "1a", 0.8736, 0.9132, 0.5448], ["S", "1a", 0.0444, 0.3016, 0.5387], ["S", "1a", 0.2845, 0.7854, 0.7407], ["S", "1a", 0.4908, 0.2371, 0.9953], ["S", "1a", 0.8267, 0.757, 0.2499]]}}, "values": {"formation_energy_eV_per_atom": -1.167, "energy_above_hull_meV_per_atom": 76, "cohesive_energy_eV_per_atom": 3.34, "band_gap_eV": 2.48, "gap_is_direct": true, "least_direct_gap_eV": 2.48, "density_g_per_cm3": 3.57, "volume_Å3_per_atom": 23.35, "magnetic_order": "none", "dimensions_of_bonding": 3, "is_polar": true, "nearest_neighbours_Å": {"Mg–S": 2.44, "Cd–S": 2.52}, "neighbours": {"Mg1 and Mg2": "4 S at 2.44 to 2.49 Å [MgS₄ tetrahedron, angles 97 to 122°]", "Cd1 and Cd2": "4 S at 2.52 to 2.58 Å [CdS₄, with angles of 96 to 128°]", "S1": "2 Mg at 2.47 Å and 2 Cd at 2.55 and 2.57 Å", "S2": "2 Mg at 2.45 and 2.47 Å and 2 Cd at 2.57 and 2.58 Å", "S3": "3 Mg (1 at 2.45, 1 at 2.48 and 1 at 2.49 Å) and 1 Cd at 2.52 Å", "S4": "1 Mg at 2.44 Å and 3 Cd (1 at 2.54, 1 at 2.55 and 1 at 2.58 Å)"}, "shortest_distances_of_other_pairs_Å": {"Mg–Mg": 3.63, "Mg–Cd": 3.65, "Cd–Cd": 3.66}, "lowest_mixture_of_other_formulas": [{"formula": "CdS", "space_group": "P6_3mc", "share_of_atoms": 0.5, "formation_energy_eV_per_atom": -0.81, "structure_is_from": "the Materials Project"}, {"formula": "MgS", "space_group": "Fm-3m", "share_of_atoms": 0.5, "formation_energy_eV_per_atom": -1.677, "structure_is_from": "the Materials Project"}], "energy_above_that_mixture_meV_per_atom": 76}, "notes_on_the_results": {"notes": ["Through its 4 S, each Mg shares corners with 5 Mg (Mg–S–Mg 95 to 131°) and 7 Cd. Through its 4 S, each Cd shares corners with 7 Mg and 5 Cd (Cd–S–Cd 92 to 122°).", "Another structure of this formula, one built by analogy in space group P-4m2, lies 59 meV per atom below the crystal. That structure has a formation energy of −1.226 eV per atom and 23.9 Å³ per atom, and is listed with 4 atoms in its primitive cell. On its own mesh of k-points, that structure's gap is 2.6 eV in r²SCAN.", "No moments survive from a start with parallel spins.", "The band gap is direct, at Γ."]}, "run_times": {"relaxation_and_ground_state": ["The learned potential PET-MAD, first guess at the structure, which DFT may not use (8 atoms): 13 s on 4 vCPUs (AMD EPYC).", "r²SCAN single point, 2 runs (8 atoms): 17 s (54 k-points, spin-polarised) and 24 s (192 k-points) on 4 vCPUs (AMD EPYC).", "r²SCAN relaxation (8 atoms, 54 k-points, 4 steps): 5 s on 16 vCPUs (AMD EPYC).", "r²SCAN single point with band energies (8 atoms, 54 k-points, bands at 176 k-points): 10 s on 16 vCPUs (AMD EPYC).", "r²SCAN single point with band energies, 2 runs (8 atoms, 54 k-points): 10 s (bands at 15 k-points) and 12 s (bands at 30 k-points) on 4 vCPUs (AMD EPYC).", "Together these used 9.1 vCPU-minutes."]}}